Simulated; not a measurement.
{"formula": "Ca4GeP4", "space_group": "P4_2/nmc", "property": "phonon spectrum", "method": {"name": "harmonic phonons by finite displacements in r²SCAN", "program": "The DFT code for the forces and phonopy 4.13 for the interpolation, with our own scripts for the force constants and sums", "known_error": "In our tests of r²SCAN on insulators without moments, the highest optical frequency at Γ, without any longitudinal shift, was typically 1.3% from the measured one (91 crystals) and the entropy at 298 K 1.2% (62), with nine in ten within about 6 and 4%, but one soft polar mode was 30% too low."}, "notes": ["The force constants are from frozen waves at 6 distinct wavevectors, on a superlattice that is at least 12 Å across.", "The LO–TO splitting is from Born charges and ε∞ found by perturbation theory with r²SCAN.", "The optical frequencies at Γ are without the shift of the longitudinal modes.", "The sums over the modes are given whether or not the crystal survives to each temperature, and leave out anharmonicity and thermal expansion.", "An instability between the calculated wavevectors could be missed, as could a weak one to a uniform strain.", "The Debye temperature is that of a Debye spectrum with the same mean frequency, and can lie far from the usual one, which rests on the sound waves.", "The dispersion's lines are in the reciprocal axes of the conventional cell, and run from Γ up to the wave that doubles the primitive cell. A point with * is interpolated, which is least sure for the lowest branches, and can make a real mode imaginary. At ζ = 0 the longitudinal modes have their shift for that direction."], "caution": "The crystal's structure or ground state is in some doubt; see the notes after the results.", "structure": {"origin_choice": 2, "cell": {"a": 8.295, "c": 6.191}, "sites": [["Ca", "8g", 0.25, 0.0184, 0.5696], ["Ge", "2a", 0.75, 0.25, 0.75], ["P", "8g", 0.25, 0.517, 0.0369]], "relaxed_in": "r²SCAN", "starting_structure": "a calculated one from the Alexandria database"}, "values": {"has_imaginary_modes": false, "highest_frequency_cm-1": 375, "optical_frequencies_at_gamma_cm-1": [98, 104, 106, 106, 113, 113, 126, 135, 135, 135, 135, 135, 147, 148, 152, 155, 167, 171, 171, 177, 186, 186, 194, 194, 197, 197, 197, 201, 201, 205, 206, 206, 208, 220, 220, 230, 230, 230, 242, 248, 248, 249, 249, 331, 331, 331, 331, 334, 344, 353, 357], "highest_longitudinal_frequency_at_gamma_cm-1": 375, "frequencies_at_zone_boundary_cm-1": {"X": [66, 66, 74, 74, 109, 109, 112, 112, 125, 125, 128, 128, 129, 129, 139, 139, 148, 148, 170, 170, 170, 170, 179, 179, 184, 184, 189, 189, 199, 199, 205, 205, 211, 211, 217, 217, 223, 223, 226, 226, 235, 235, 240, 240, 266, 266, 331, 331, 332, 332, 348, 348, 367, 367], "Z": [66, 66, 83, 83, 95, 95, 104, 104, 107, 107, 113, 113, 133, 133, 136, 136, 145, 145, 155, 155, 158, 158, 184, 184, 190, 190, 194, 194, 201, 201, 209, 209, 222, 222, 224, 224, 235, 235, 242, 242, 254, 254, 259, 259, 266, 266, 331, 331, 331, 331, 345, 345, 357, 357], "M": [68, 68, 78, 78, 106, 106, 107, 107, 128, 128, 129, 129, 138, 138, 150, 150, 151, 151, 162, 162, 171, 171, 182, 182, 183, 183, 193, 193, 197, 197, 203, 203, 209, 209, 222, 222, 222, 222, 230, 230, 233, 233, 246, 246, 249, 249, 329, 329, 334, 334, 348, 348, 362, 362], "R": [78, 78, 81, 81, 93, 93, 102, 102, 119, 119, 119, 119, 134, 134, 141, 141, 145, 145, 156, 156, 173, 173, 176, 176, 185, 185, 195, 195, 210, 210, 215, 215, 218, 218, 225, 225, 226, 226, 236, 236, 245, 245, 250, 250, 265, 265, 330, 330, 338, 338, 343, 343, 362, 362], "A": [84, 84, 84, 84, 94, 94, 116, 116, 120, 120, 124, 124, 124, 124, 137, 137, 149, 149, 149, 149, 178, 178, 187, 187, 191, 191, 195, 195, 195, 195, 206, 206, 229, 229, 229, 229, 229, 229, 240, 240, 244, 244, 244, 244, 254, 254, 331, 331, 347, 347, 347, 347, 352, 352]}, "dispersion_cm-1": {"(ζ, 0, 0)": {"ζ = 0": [0, 0, 0, 98, 104, 106, 106, 113, 114, 126, 135, 135, 135, 135, 140, 147, 148, 152, 155, 167, 171, 171, 177, 186, 186, 194, 194, 197, 197, 199, 201, 201, 205, 206, 206, 208, 220, 220, 230, 230, 242, 248, 248, 249, 249, 268, 331, 331, 331, 334, 344, 353, 357, 373], "ζ = 1/4*": [34, 39, 62, 92, 99, 103, 110, 117, 121, 122, 126, 131, 135, 137, 138, 147, 148, 158, 159, 166, 168, 176, 178, 180, 182, 189, 190, 195, 196, 200, 201, 202, 205, 213, 215, 218, 219, 219, 227, 230, 234, 239, 245, 246, 260, 268, 331, 331, 331, 334, 344, 352, 360, 372], "ζ = 1/2": [66, 66, 74, 74, 109, 109, 112, 112, 125, 125, 128, 128, 129, 129, 139, 139, 148, 148, 170, 170, 170, 170, 179, 179, 184, 184, 189, 189, 199, 199, 205, 205, 211, 211, 217, 217, 223, 223, 226, 226, 235, 235, 240, 240, 266, 266, 331, 331, 332, 332, 348, 348, 367, 367]}, "(ζ, ζ, 0)": {"ζ = 0": [0, 0, 0, 98, 104, 106, 106, 113, 114, 126, 135, 135, 135, 135, 140, 147, 148, 152, 155, 167, 171, 171, 177, 186, 186, 194, 194, 197, 197, 199, 201, 201, 205, 206, 206, 208, 220, 220, 230, 230, 242, 248, 248, 249, 249, 268, 331, 331, 331, 334, 344, 353, 357, 373], "ζ = 1/4*": [46, 49, 85, 87, 99, 103, 107, 118, 123, 125, 125, 128, 129, 134, 144, 146, 150, 160, 163, 164, 166, 177, 180, 180, 186, 188, 188, 191, 193, 195, 204, 209, 209, 210, 217, 219, 219, 223, 223, 231, 236, 237, 238, 250, 259, 263, 330, 330, 331, 335, 345, 352, 360, 369], "ζ = 1/2": [68, 68, 78, 78, 106, 106, 107, 107, 128, 128, 129, 129, 138, 138, 150, 150, 151, 151, 162, 162, 171, 171, 182, 182, 183, 183, 193, 193, 197, 197, 203, 203, 209, 209, 222, 222, 222, 222, 230, 230, 233, 233, 246, 246, 249, 249, 329, 329, 334, 334, 348, 348, 362, 362]}, "(0, 0, ζ)": {"ζ = 0": [0, 0, 0, 98, 104, 106, 106, 113, 113, 126, 135, 135, 135, 135, 135, 147, 148, 152, 156, 167, 171, 171, 177, 186, 186, 194, 194, 197, 197, 197, 201, 201, 206, 206, 208, 220, 220, 230, 230, 230, 242, 248, 248, 248, 249, 286, 331, 331, 331, 331, 334, 344, 353, 375], "ζ = 1/4*": [44, 44, 70, 94, 94, 97, 103, 107, 107, 113, 113, 122, 138, 139, 143, 143, 148, 150, 152, 158, 158, 172, 180, 183, 183, 195, 195, 196, 198, 199, 206, 206, 217, 223, 223, 226, 227, 232, 235, 235, 240, 250, 250, 254, 255, 280, 330, 330, 333, 333, 338, 345, 353, 369], "ζ = 1/2": [66, 66, 83, 83, 95, 95, 104, 104, 107, 107, 113, 113, 133, 133, 136, 136, 145, 145, 155, 155, 158, 158, 184, 184, 190, 190, 194, 194, 201, 201, 209, 209, 222, 222, 224, 224, 235, 235, 242, 242, 254, 254, 259, 259, 266, 266, 331, 331, 331, 331, 345, 345, 357, 357]}}, "density_of_states": {"bin_width_cm-1": 20, "percent_of_modes": [0, 0, 1, 3, 5, 8, 10, 9, 6, 11, 10, 13, 6, 2, 0, 0, 7, 5, 2]}, "mean_frequency_cm-1": 198, "mean_frequency_by_element_cm-1": {"Ca": 167, "Ge": 194, "P": 229}, "debye_temperature_of_the_mean_frequency_K": 379, "widest_gap_cm-1": 43, "branch_groups": [{"branches": 46, "range_cm-1": [0, 286], "kinetic_energy_percent": {"Ca": 51, "P": 39}}, {"branches": 8, "range_cm-1": [329, 375], "kinetic_energy_percent": {"P": 75, "Ge": 20}}], "zero_point_energy_meV_per_atom": 36.8, "vibrational_free_energy_meV_per_atom": {"50 K": 36, "100 K": 34, "200 K": 18, "298 K": -7, "600 K": -128, "1000 K": -347}, "vibrational_entropy_J_per_K_mol_atoms": {"50 K": 2.0, "100 K": 8.4, "200 K": 20.6, "298 K": 29.4, "600 K": 46.1, "1000 K": 58.6}, "isochoric_heat_capacity_J_per_K_mol_atoms": {"50 K": 5.1, "100 K": 13.7, "200 K": 20.8, "298 K": 22.9, "600 K": 24.4, "1000 K": 24.7}, "isochoric_specific_heat_at_298_K_J_per_g_K": 0.578, "mean_on_site_force_constant_N_per_m": {"Ca": 74, "Ge": 205, "P": 108}, "rms_displacement_along_one_axis_at_298_K_Å": {"Ca": 0.102, "Ge": 0.085, "P": 0.095}, "rms_displacement_along_one_axis_at_0_K_Å": {"Ca": 0.054, "Ge": 0.041, "P": 0.053}, "rms_displacement_by_axis_at_298_K_Å": {"Ca": {"c": 0.11, "perpendicular to c": 0.098}, "Ge": {"c": 0.081, "perpendicular to c": 0.086}, "P": {"c": 0.102, "perpendicular to c": 0.091}}}, "ground_state": {"method": "r²SCAN", "program": "dft", "energy_above_hull_meV_per_atom": 26, "magnetic_order": "none"}, "notes_on_the_results": {"notes": ["The zone's boundary is listed only where a wave doubles the cell. The softest mode there has 43% of its kinetic energy on Ca, 33% on P and 24% on Ge, and moves the atoms mostly along c.", "The remaining notes are on the crystal's structure and ground state.", "The crystal lies 26 meV per atom above another structure of this formula, one built by analogy with a form of Ca₄SiP₄, in space group P-43n.", "In r²SCAN, a gap as narrow as this crystal's is often half the real one, or less."]}, "run_times": {"this_property": ["r²SCAN single point (18 atoms, 128 k-points): 24 s on 4 vCPUs (AMD EPYC).", "r²SCAN single point, 39 runs: from 18 s (18 atoms, 128 k-points) to 65 s (36 atoms, 64 k-points) on 16 vCPUs (AMD EPYC), summing to 30 min.", "r²SCAN DFPT permittivity and Born charges with their ground state (18 atoms, 96 k-points, further k-points of its own for the field's response): 68 s on 16 vCPUs (AMD EPYC).", "phonopy, phonon spectrum and thermal properties from given force constants (18 atoms): 3 s on 4 vCPUs (AMD EPYC).", "phonopy, phonon density of states from given force constants (18 atoms): 2 s on 4 vCPUs (AMD EPYC).", "phonopy, phonon dispersion from given force constants (18 atoms): 2 s on 4 vCPUs (AMD EPYC).", "Together these used 8.4 vCPU-hours."]}}